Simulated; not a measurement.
{"material": "amorphous ZrO₂ on monolayer WSe₂", "family": "amorphous insulators on monolayer channels", "design": {"channel": "WSe2", "host": "Zr", "guest": null, "share": 0.2, "nitrogen": 0}, "what": "one periodic stack of partly crystallised ZrO₂ and monolayer WSe₂, with two interfaces", "formula": "W12Zr39H8O82Se24", "method": "A stack is periodic, with one perfect trigonal prismatic sheet of 12 formula units between the two faces of a film of the insulator. The film was melted and quenched alone by the learned potential PET-MAD, with every mass set to 25 u, and four hydrogens on each face, which extra anions balance (two H₂O in an oxide). Restraints kept it within 21 Å, the anions apart, and each hydrogen on an anion near its face. That potential, with D3's dispersion, laid the sheet on the film and set the stack's height. Then r²SCAN+rVV10 relaxed its atoms for up to about eight steps at Γ, and r²SCAN at one other k-point lined up the sheet and the film's middle by the potentials at their atoms. The insulator's edges are medians over 6 cells of the glass alone, which PET-MAD quenched and r²SCAN relaxed. They are from PBE0 with 1/ε∞ of exact exchange, in one snapshot of PET-MAD's zero-point and 300 K vibrations. The sheet is cut from the 2H crystal, as r²SCAN+rVV10 relaxes that. Its edges are the free sheet's in HSE06, each moved as spin–orbit coupling moves r²SCAN's. The code is our DFT code, but for the crystal, the spin–orbit shifts and the glass's ε∞, which are VASP's.", "check_against_measurements": {"summary": "This method failed its check, against 20 barriers for holes by photoemission on MoS₂ and WS₂ of one or more layers. A change of insulator was 1.31 eV off (root mean square), where 0.5 was allowed and predicting no change gives 1.28. The values were 1.0 eV off, and the worst, one each of TiO₂ and ZnO, 2.5 eV. Three changes of channel on silica were 0.95 eV off, against 0.57. Six conduction edges by internal photoemission were from 0.4 eV too low to 1.4 eV too high. These figures are from before hydrogen was tethered to the anions in the melt. The channel's gap, which the barrier for electrons subtracts, is unchecked, as are the density, the permittivity and the bonds.", "properties": {}}, "caveats": ["The barriers rest on the dipoles of the film's faces, which the potential and the assumed amount of hydrogen set, and the standard errors leave that out. The potential feels no long-range field, and nothing keeps a film unpolarised. So a stack's barriers are for the film's middle, between faces whose own can differ by 2 eV. An insulator that is grown on a sheet may meet it quite differently, and its screening of the sheet's gap isn't included.", "A stack has a gap if r²SCAN gives it over 0.3 eV at its one k-point. The others are averaged in, and the mean is unsound if they are the majority.", "By our own rule, a cell is partly crystallised if its cations' strongest Bragg peak is over half a perfect crystal's. Glassy ones have 0.15 to 0.4 of it, and some lie between.", "The hybrid's gaps of these glasses can miss those of real films by about 2 eV either way. Silica's is 9.9 eV against a measured 8.9 (Afanas'ev and Stesmans, 2000).", "The quick quench leaves defects in some films, such as molecules of water, or silicon with under four anions."], "this_stack": {"electron_barrier_ev": 1.186, "hole_barrier_ev": 2.499, "r2scan_gap_at_one_k_point_ev": 2.303}, "mean_of_all_stacks": {"electron_barrier_ev": 1.111, "hole_barrier_ev": 2.574, "percent_with_a_gap": 100.0}, "partly_crystallised": true, "strongest_bragg_peak_of_the_cations": 0.577, "closest_pair_across_without_hydrogen": {"atoms": "Se–O", "angstrom": 3.06}, "hydrogens_on_no_anion": 0, "quench_ps": 14.1, "structure_from_learned_potential": {"lattice_angstrom": [[11.424, 0.0, 0.0], [-5.712, 9.894, 0.0], [0.0, 0.0, 24.905]], "sites_fractional": [["W", 0.1732, 0.6753, 0.0636], ["Se", 0.8404, 0.3429, 0.9971], ["Se", 0.8398, 0.3422, 0.1308], ["W", 0.3418, 0.0087, 0.0622], ["Se", 0.0063, 0.676, 0.9971], ["Se", 0.0073, 0.6755, 0.131], ["W", 0.1733, 0.177, 0.063], ["Se", 0.839, 0.8419, 0.9997], ["Se", 0.8407, 0.8427, 0.1314], ["W", 0.3395, 0.5094, 0.0635], ["Se", 0.005, 0.1747, 0.9971], ["Se", 0.0082, 0.1766, 0.1309], ["W", 0.5065, 0.842, 0.0641], ["Se", 0.1727, 0.5085, 0.9967], ["Se", 0.1734, 0.5093, 0.1307], ["W", 0.5068, 0.344, 0.0629], ["Se", 0.1724, 0.0081, 0.9964], ["Se", 0.1784, 0.0116, 0.1284], ["W", 0.6721, 0.6744, 0.065], ["Se", 0.3396, 0.343, 0.9961], ["Se", 0.3398, 0.3429, 0.1297], ["W", 0.8397, 0.0101, 0.0649], ["Se", 0.5077, 0.6758, 0.9973], ["Se", 0.505, 0.6748, 0.1312], ["W", 0.674, 0.1759, 0.0637], ["Se", 0.3406, 0.8407, 0.9963], ["Se", 0.3397, 0.8428, 0.1301], ["W", 0.8401, 0.5094, 0.0642], ["Se", 0.5083, 0.1769, 0.9962], ["Se", 0.5063, 0.1771, 0.1289], ["W", 0.0074, 0.8417, 0.0644], ["Se", 0.6746, 0.5109, 0.9971], ["Se", 0.672, 0.5072, 0.1311], ["W", 0.0067, 0.3423, 0.0639], ["Se", 0.6737, 0.0085, 0.9974], ["Se", 0.672, 0.0095, 0.1313], ["O", 0.6876, 0.0108, 0.4318], ["O", 0.2857, 0.6205, 0.6], ["O", 0.9131, 0.0991, 0.6816], ["Zr", 0.5094, 0.2944, 0.4603], ["O", 0.576, 0.468, 0.507], ["O", 0.588, 0.4177, 0.3928], ["O", 0.9611, 0.1348, 0.3209], ["O", 0.8532, 0.5484, 0.6984], ["Zr", 0.8229, 0.1328, 0.37], ["O", 0.4543, 0.1584, 0.3284], ["O", 0.0474, 0.6974, 0.5685], ["O", 0.1693, 0.2644, 0.7746], ["Zr", 0.5387, 0.7075, 0.7512], ["O", 0.3579, 0.7359, 0.4173], ["O", 0.6579, 0.3298, 0.7371], ["Zr", 0.3415, 0.3788, 0.7316], ["Zr", 0.2308, 0.1685, 0.6062], ["O", 0.296, 0.1867, 0.5195], ["O", 0.5347, 0.6485, 0.4098], ["O", 0.9709, 0.7505, 0.487], ["O", 0.7803, 0.1836, 0.6343], ["Zr", 0.3323, 0.1073, 0.2575], ["Zr", 0.2995, 0.0448, 0.3839], ["Zr", 0.817, 0.8728, 0.8122], ["O", 0.4326, 0.9608, 0.3777], ["O", 0.7125, 0.572, 0.5961], ["Zr", 0.671, 0.5159, 0.7329], ["Zr", 0.0462, 0.0267, 0.3201], ["O", 0.6748, 0.9352, 0.3305], ["O", 0.1048, 0.008, 0.2419], ["Zr", 0.1554, 0.1746, 0.462], ["O", 0.4745, 0.8336, 0.7221], ["O", 0.5694, 0.8234, 0.4997], ["O", 0.256, 0.1964, 0.6861], ["Zr", 0.2672, 0.7664, 0.3493], ["O", 0.9431, 0.1365, 0.4384], ["O", 0.8573, 0.079, 0.8267], ["Zr", 0.8089, 0.9725, 0.4867], ["Zr", 0.8918, 0.5814, 0.6189], ["O", 0.1928, 0.9728, 0.5791], ["Zr", 0.1967, 0.0832, 0.7771], ["O", 0.1733, 0.5559, 0.3548], ["O", 0.2137, 0.9095, 0.3197], ["O", 0.0262, 0.0569, 0.5987], ["O", 0.88, 0.5848, 0.3871], ["Zr", 0.5364, 0.0153, 0.305], ["O", 0.418, 0.1705, 0.6187], ["O", 0.9048, 0.7811, 0.6283], ["Zr", 0.5938, 0.6519, 0.4895], ["O", 0.3307, 0.5477, 0.7174], ["O", 0.1293, 0.5334, 0.4824], ["O", 0.1475, 0.3469, 0.6315], ["O", 0.0038, 0.0015, 0.4983], ["O", 0.8379, 0.1245, 0.5393], ["O", 0.5129, 0.395, 0.6789], ["Zr", 0.719, 0.2199, 0.5598], ["O", 0.867, 0.3666, 0.5203], ["Zr", 0.1574, 0.5208, 0.6741], ["O", 0.6516, 0.2568, 0.4351], ["Zr", 0.9659, 0.1762, 0.7544], ["Zr", 0.6776, 0.0102, 0.6933], ["O", 0.4641, 0.0458, 0.2382], ["Zr", 0.554, 0.3868, 0.589], ["O", 0.6786, 0.4134, 0.299], ["O", 0.8822, 0.8326, 0.3375], ["O", 0.6135, 0.605, 0.3055], ["O", 0.8133, 0.694, 0.7788], ["O", 0.7171, 0.3608, 0.6188], ["Zr", 0.3834, 0.0401, 0.5495], ["O", 0.1747, 0.6945, 0.6951], ["O", 0.0127, 0.3766, 0.7263], ["Zr", 0.4679, 0.804, 0.5734], ["O", 0.5592, 0.0231, 0.5379], ["O", 0.0976, 0.0051, 0.4004], ["O", 0.9942, 0.0026, 0.7683], ["Zr", 0.9657, 0.1908, 0.6084], ["Zr", 0.9895, 0.3335, 0.4713], ["O", 0.1887, 0.0117, 0.8483], ["Zr", 0.2805, 0.4667, 0.5591], ["O", 0.6183, 0.7625, 0.8239], ["O", 0.9185, 0.8697, 0.8771], ["Zr", 0.4623, 0.3709, 0.3253], ["O", 0.7216, 0.8919, 0.7381], ["O", 0.3795, 0.5357, 0.4887], ["O", 0.326, 0.8294, 0.5156], ["O", 0.3951, 0.0544, 0.4637], ["O", 0.156, 0.8013, 0.4177], ["Zr", 0.9957, 0.8664, 0.5569], ["O", 0.714, 0.1951, 0.3275], ["O", 0.1678, 0.3458, 0.4298], ["Zr", 0.3167, 0.5325, 0.4078], ["Zr", 0.9552, 0.7741, 0.4082], ["O", 0.7784, 0.1737, 0.7441], ["O", 0.5128, 0.5144, 0.7739], ["Zr", 0.7079, 0.7464, 0.6192], ["O", 0.4034, 0.8107, 0.2956], ["O", 0.4267, 0.3001, 0.2469], ["O", 0.1101, 0.2904, 0.5304], ["O", 0.9026, 0.332, 0.3992], ["O", 0.2841, 0.9983, 0.7279], ["O", 0.3932, 0.2435, 0.7728], ["O", 0.9751, 0.4578, 0.6341], ["O", 0.6377, 0.6597, 0.6913], ["O", 0.3556, 0.4547, 0.3442], ["O", 0.3357, 0.2303, 0.4162], ["O", 0.3816, 0.9014, 0.614], ["O", 0.5566, 0.2441, 0.537], ["Zr", 0.6799, 0.7698, 0.3564], ["O", 0.6368, 0.8859, 0.6234], ["Zr", 0.8224, 0.3397, 0.695], ["O", 0.7771, 0.7987, 0.4333], ["Zr", 0.4614, 0.1954, 0.7044], ["O", 0.369, 0.3742, 0.5927], ["Zr", 0.7487, 0.3813, 0.3737], ["Zr", 0.4866, 0.9257, 0.4533], ["O", 0.5355, 0.0716, 0.6925], ["O", 0.2444, 0.1622, 0.321], ["O", 0.7799, 0.8121, 0.5397], ["O", 0.5247, 0.6484, 0.5739], ["Zr", 0.3371, 0.8749, 0.6915], ["Zr", 0.1317, 0.7037, 0.4939], ["H", 0.1249, 0.4776, 0.3324], ["H", 0.0546, 0.9262, 0.2215], ["H", 0.6846, 0.594, 0.2893], ["H", 0.6653, 0.3537, 0.2694], ["H", 0.7804, 0.0913, 0.831], ["H", 0.8875, 0.8326, 0.9123], ["H", 0.1026, 0.9577, 0.8668], ["H", 0.8998, 0.7181, 0.7632]]}, "structure_after_r2scan": {"lattice_angstrom": [[11.424, 0.0, 0.0], [-5.712, 9.894, 0.0], [0.0, 0.0, 24.905]], "sites_fractional": [["W", 0.2647, 0.7388, 0.0635], ["Se", 0.9319, 0.4058, 0.9971], ["Se", 0.9316, 0.4057, 0.131], ["W", 0.4338, 0.0722, 0.064], ["Se", 0.0979, 0.7399, 0.9969], ["Se", 0.0988, 0.7381, 0.1315], ["W", 0.2656, 0.2403, 0.0644], ["Se", 0.9334, 0.9072, 0.998], ["Se", 0.9284, 0.9039, 0.13], ["W", 0.4318, 0.5727, 0.0632], ["Se", 0.0988, 0.2389, 0.997], ["Se", 0.0989, 0.2397, 0.1318], ["W", 0.5983, 0.9048, 0.0634], ["Se", 0.2641, 0.5718, 0.9965], ["Se", 0.2657, 0.5727, 0.1308], ["W", 0.5977, 0.4052, 0.0635], ["Se", 0.2655, 0.0724, 0.9978], ["Se", 0.2685, 0.0736, 0.1309], ["W", 0.7634, 0.7377, 0.0635], ["Se", 0.4308, 0.405, 0.9964], ["Se", 0.4328, 0.408, 0.1308], ["W", 0.9323, 0.0739, 0.0644], ["Se", 0.5985, 0.7389, 0.9959], ["Se", 0.5974, 0.7383, 0.1307], ["W", 0.7645, 0.2391, 0.0639], ["Se", 0.4317, 0.9054, 0.9964], ["Se", 0.4321, 0.9038, 0.1305], ["W", 0.9318, 0.5727, 0.064], ["Se", 0.5983, 0.2386, 0.9965], ["Se", 0.5989, 0.2399, 0.1313], ["W", 0.0989, 0.9052, 0.0648], ["Se", 0.7652, 0.5721, 0.9965], ["Se", 0.7639, 0.5714, 0.1308], ["W", 0.0986, 0.4053, 0.0641], ["Se", 0.7658, 0.0729, 0.9968], ["Se", 0.7638, 0.072, 0.131], ["O", 0.6626, 0.9947, 0.432], ["O", 0.2598, 0.6015, 0.6006], ["O", 0.8877, 0.0804, 0.6823], ["Zr", 0.4829, 0.2759, 0.4609], ["O", 0.5474, 0.4491, 0.5079], ["O", 0.5613, 0.3997, 0.3935], ["O", 0.9363, 0.1168, 0.3215], ["O", 0.8272, 0.529, 0.6992], ["Zr", 0.7986, 0.1169, 0.3702], ["O", 0.4308, 0.1454, 0.3283], ["O", 0.0171, 0.6758, 0.5671], ["O", 0.1427, 0.2441, 0.7745], ["Zr", 0.5104, 0.6863, 0.7511], ["O", 0.3347, 0.7222, 0.4161], ["O", 0.6311, 0.3097, 0.7376], ["Zr", 0.315, 0.3578, 0.732], ["Zr", 0.2052, 0.1491, 0.607], ["O", 0.2688, 0.1678, 0.5203], ["O", 0.5092, 0.632, 0.4098], ["O", 0.9499, 0.741, 0.4863], ["O", 0.7545, 0.1648, 0.6355], ["Zr", 0.3079, 0.0958, 0.2555], ["Zr", 0.2741, 0.0294, 0.3833], ["Zr", 0.7868, 0.8534, 0.8134], ["O", 0.4084, 0.9475, 0.3773], ["O", 0.686, 0.5528, 0.5966], ["Zr", 0.6453, 0.4963, 0.7334], ["Zr", 0.0223, 0.0101, 0.318], ["O", 0.6508, 0.9217, 0.331], ["O", 0.0881, 0.0013, 0.2398], ["Zr", 0.1291, 0.1572, 0.4618], ["O", 0.4481, 0.8137, 0.7215], ["O", 0.5434, 0.8057, 0.4994], ["O", 0.2295, 0.1743, 0.6869], ["Zr", 0.2441, 0.7534, 0.3478], ["O", 0.9176, 0.1215, 0.4391], ["O", 0.8297, 0.0591, 0.8283], ["Zr", 0.7828, 0.9549, 0.4872], ["Zr", 0.8663, 0.5626, 0.6194], ["O", 0.1665, 0.9534, 0.5791], ["Zr", 0.1685, 0.0623, 0.7774], ["O", 0.1539, 0.5425, 0.351], ["O", 0.1901, 0.8967, 0.3185], ["O", 0.001, 0.0392, 0.5993], ["O", 0.8526, 0.5686, 0.3889], ["Zr", 0.513, 0.0067, 0.3045], ["O", 0.3923, 0.1501, 0.6192], ["O", 0.8784, 0.7619, 0.6285], ["Zr", 0.5679, 0.6342, 0.4891], ["O", 0.3036, 0.5271, 0.7181], ["O", 0.1037, 0.5206, 0.4772], ["O", 0.1243, 0.328, 0.6323], ["O", 0.9776, 0.9858, 0.4989], ["O", 0.8087, 0.0991, 0.5421], ["O", 0.4869, 0.3745, 0.6794], ["Zr", 0.6935, 0.1999, 0.5605], ["O", 0.8438, 0.3446, 0.5217], ["Zr", 0.1319, 0.5014, 0.6744], ["O", 0.6252, 0.2385, 0.4359], ["Zr", 0.9384, 0.1561, 0.7552], ["Zr", 0.6507, 0.9899, 0.6938], ["O", 0.4447, 0.041, 0.2375], ["Zr", 0.5289, 0.367, 0.5899], ["O", 0.6542, 0.3988, 0.2995], ["O", 0.8565, 0.8181, 0.3374], ["O", 0.5874, 0.5883, 0.3065], ["O", 0.7825, 0.6719, 0.7806], ["O", 0.6924, 0.3423, 0.6193], ["Zr", 0.3572, 0.0217, 0.5495], ["O", 0.1479, 0.6745, 0.6952], ["O", 0.9864, 0.3575, 0.7268], ["Zr", 0.4427, 0.7869, 0.5732], ["O", 0.5331, 0.0046, 0.5383], ["O", 0.071, 0.9884, 0.3997], ["O", 0.9657, 0.9839, 0.7695], ["Zr", 0.9405, 0.1729, 0.609], ["Zr", 0.9679, 0.3203, 0.4702], ["O", 0.1566, 0.9916, 0.8492], ["Zr", 0.2587, 0.4492, 0.56], ["O", 0.5887, 0.7425, 0.8239], ["O", 0.8823, 0.8342, 0.8773], ["Zr", 0.4382, 0.357, 0.3251], ["O", 0.6954, 0.8697, 0.7378], ["O", 0.3527, 0.5201, 0.4889], ["O", 0.3004, 0.8123, 0.5151], ["O", 0.3689, 0.0373, 0.4639], ["O", 0.1312, 0.7862, 0.4162], ["Zr", 0.9692, 0.849, 0.5572], ["O", 0.6913, 0.182, 0.3278], ["O", 0.1438, 0.3292, 0.43], ["Zr", 0.2911, 0.5179, 0.4078], ["Zr", 0.9299, 0.7599, 0.4076], ["O", 0.7515, 0.1531, 0.7446], ["O", 0.486, 0.4939, 0.7738], ["Zr", 0.6811, 0.7266, 0.6195], ["O", 0.3807, 0.8016, 0.2944], ["O", 0.4019, 0.2893, 0.2472], ["O", 0.0844, 0.2762, 0.5309], ["O", 0.8758, 0.3155, 0.3998], ["O", 0.2588, 0.9782, 0.7295], ["O", 0.3652, 0.2228, 0.7734], ["O", 0.9494, 0.4386, 0.6346], ["O", 0.6104, 0.6389, 0.6913], ["O", 0.3292, 0.4383, 0.3449], ["O", 0.3088, 0.2123, 0.417], ["O", 0.3546, 0.8818, 0.6139], ["O", 0.5318, 0.226, 0.5375], ["Zr", 0.6543, 0.7555, 0.3562], ["O", 0.6099, 0.8662, 0.6239], ["Zr", 0.7967, 0.3205, 0.6956], ["O", 0.7514, 0.7824, 0.4333], ["Zr", 0.4348, 0.175, 0.7052], ["O", 0.3444, 0.3543, 0.5936], ["Zr", 0.7225, 0.3651, 0.3743], ["Zr", 0.462, 0.9106, 0.4527], ["O", 0.5086, 0.0511, 0.6928], ["O", 0.2201, 0.1458, 0.3215], ["O", 0.7534, 0.7929, 0.54], ["O", 0.4973, 0.6296, 0.5739], ["Zr", 0.3103, 0.8551, 0.6915], ["Zr", 0.1068, 0.6897, 0.4925], ["H", 0.1315, 0.4763, 0.323], ["H", 0.0334, 0.9485, 0.2098], ["H", 0.6585, 0.5778, 0.2898], ["H", 0.6429, 0.341, 0.2694], ["H", 0.756, 0.0753, 0.8352], ["H", 0.8571, 0.7568, 0.8998], ["H", 0.0712, 0.937, 0.8683], ["H", 0.8721, 0.6927, 0.7696]]}, "definitions": "The barrier for holes is the channel's valence edge less the insulator's, and that for electrons is the insulator's conduction edge less the channel's. By our own rule, the glass's valence edge passes over one filled level for every 20 anions, which in oxides usually puts it 0.2 to 0.7 eV under the highest, and with nitrogen can put it further. Its conduction edge passes over up to as many empty levels that are spread over fewer than ten atoms.", "run_times": ["r²SCAN and HSE06 on the channel in our DFT code, 2 runs (3 to 12 atoms): 24 to 45 s each on 16 vCPUs (AMD EPYC, Intel Xeon).", "melt, quench and vibrations of the glass with PET-MAD, 6 runs (99 atoms): 888 to 1,535 s each on 4 vCPUs (AMD EPYC, Intel Xeon).", "r²SCAN relaxation of the glass in our DFT code, 6 runs (99 atoms): 70 to 394 s each on 16 vCPUs (AMD EPYC, Intel Xeon).", "levels of the glass in our DFT code, once with HSE06 and twice with dielectric-dependent PBE0, 6 runs (99 atoms): 195 to 486 s each on 16 vCPUs (AMD EPYC, Intel Xeon).", "melt and quench of the film with PET-MAD, 16 runs (129 atoms): 1,413 to 2,103 s each on 4 vCPUs (AMD EPYC).", "relaxation of the sheet on the film with PET-MAD and D3, 16 runs (165 atoms): 220 to 717 s each on 4 vCPUs (AMD EPYC, Intel Xeon).", "r²SCAN+rVV10 relaxation of the stack in our DFT code, 16 runs (165 atoms): 67 to 213 s each on 16 vCPUs (AMD EPYC, Intel Xeon)."]}